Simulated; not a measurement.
{"material": "Ba₀.₅Ca₀.₅ZrO₃/PbZrO₃ on PbZrO₃(001)", "family": "junctions of perovskite oxides", "design": {"substrate": "PbZrO3", "face": "001", "first": "Ba0.5Ca0.5ZrO3", "second": "PbZrO3"}, "junction": "Ba₀.₅Ca₀.₅ZrO₃/PbZrO₃ on PbZrO₃(001)", "structure": "perovskite", "substrate": "PbZrO₃", "face": "(001)", "method": {"program": "dft", "version": "0.2.0 for most permittivities and relaxations of superlattices", "settings": "PAW at 520 eV. Each layer is relaxed in r²SCAN as a strained bulk crystal. Its band edges are those of a dielectric-dependent hybrid, which is PBE0 with its share of exact exchange set once to the inverse of the layer's electronic permittivity in r²SCAN. r²SCAN adds the shifts from a finer k-mesh and from spin–orbit coupling. The potentials at the atoms of an r²SCAN superlattice line up the two layers, whose middles are held while the interfaces relax, and the barriers are the mean of its two interfaces'."}, "check_against_measurements": {"summary": "The barrier for holes was compared with five measured junctions (Schafranek et al., 2011; Treske et al., 2015; Baniecki et al., 2017; Kim et al., 2019; Hoffmann et al., 2026), which are too few for a verdict. Two of the five are photoemission values that their authors think 0.3 and 0.4 eV too small, and two more junctions were left out since laboratories disagree. Its mean error was 0.58 eV in a value, more than the measured values' mean size of 0.34 eV, and 0.43 eV in a change between two junctions, which beats predicting no change (0.73 eV) only through one of the five. Two barriers calculated as 1.1 eV were measured as 0.16 and 0.30 eV, and one calculated as −0.54 eV as 0.15 eV. HSE06, which hadn't been chosen beforehand, did better on the same five, with 0.37 eV in a value and 0.16 eV in a change. The barrier for electrons did worse than predicting no change, with a mean error of 1.2 eV on six junctions, whose values were derived from valence offsets and gaps, or from tunnelling fits that their authors call underestimates (Kim et al., 2017 and 2019; Cho et al., 2021). Alloys and the gaps are unchecked.", "properties": {"barrier for holes": {"bar": "missed, with too few cases, an error in a change of 0.43 eV, against a bar of 0.35 and 0.73 for predicting no change, and an error in a value of 0.58 eV, against a bar of 0.17", "least_change_taken_as_resolved": "0.75 eV"}}, "failed": {"barrier for electrons": "an error in a change of 0.83 eV, against a bar of 0.13 and 0.27 for predicting no change"}}, "warnings": "An alloy is one small ordered cell, the interfaces are undoped, and the atoms don't vibrate. Whether a layer could be grown, or would relax its strain, separate or take another structure, is untested. Each bulk layer keeps a centre of inversion, so a ferroelectric is calculated unpolarised. The superlattice's free planes can polarise. In five junctions with a titanate, barring their moves in the plane changed the r²SCAN line-up by up to 0.05 eV. Relaxed in the DFT code's r²SCAN, eleven alloys' lattice constants lay from 0.1% below to 0.8% above the interpolated ones, so an alloy's strains can be out by that much. Two B cations in equal amounts are in rock-salt order, whose gap may be far from a random alloy's. The layers share an AO plane at one interface and a BO₂ plane at the other, and the barriers are the mean of the two. Those planes leave no charge even where the cations' valences differ, so any electron gas is left out.", "definitions": "The barrier for electrons is the second layer's conduction edge less the first's, and that for holes is the first's valence edge less the second's. Of the four methods, the last is the result, and the only one that the check against measurements speaks of. The substrate only sets the lattice in the plane. Strain is positive under tension, against a lattice that in an alloy is interpolated linearly between calculated ones.", "barriers_from_the_first_layer_into_the_second_eV": {"r²SCAN": {"electrons": -0.202, "holes": -0.683}, "HSE06": {"electrons": -0.335, "holes": -0.957}, "dielectric-dependent hybrid": {"electrons": -0.507, "holes": -1.217}, "that hybrid with spin–orbit coupling": {"electrons": -0.845, "holes": -1.208}}, "calculated_alignment": "straddling (type I)", "layers": [{"material": "Ba₀.₅Ca₀.₅ZrO₃", "is_an_ordered_model_of_an_alloy": true, "strains_along_the_cell_vectors_in_the_plane_percent": [0.64, 0.64], "principal_strains_in_the_plane_percent": [0.64, 0.64], "strain_along_the_growth_percent": 0.36, "mean_bonds_A": {"Zr–O": 2.111}, "mean_B_O_B_angles_degrees": {"in the plane": 157.4, "across the plane": 155.1}, "electronic_permittivity_r2scan": 4.39, "share_of_exact_exchange": 0.228, "orbitals_of_the_edges_r2scan": {"valence": {"O 2p": 0.99}, "conduction": {"O 2p": 0.031, "Zr 4d": 0.968}}, "gap_eV": {"r²SCAN": 4.005, "HSE06": 4.998, "dielectric-dependent hybrid": 5.551, "that hybrid with spin–orbit coupling": 5.547}, "structure_before_relaxing_A": {"symbols": ["O", "O", "O", "O", "O", "O", "O", "O", "O", "O", "O", "O", "Zr", "Zr", "Zr", "Zr", "Ba", "Ca", "Ba", "Ca"], "cell": [[5.846, 0.0, 0.0], [0.0, 5.846, 0.0], [0.0, 0.0, 8.183764]], "positions": [[1.31535, 1.60765, -0.204598], [4.23835, 1.31535, 0.204598], [1.60765, 4.53065, -0.204598], [4.53065, 4.23835, 0.204598], [0.292294, 0.0, 2.045941], [2.630706, 2.923, 2.045941], [1.31535, 1.60765, 4.29648], [4.23835, 1.31535, 3.887284], [1.60765, 4.53065, 4.29648], [4.53065, 4.23835, 3.887284], [-0.292294, 0.0, 6.137823], [3.215294, 2.923, 6.137823], [0.0, 0.0, 0.0], [2.923, 2.923, 0.0], [0.0, 0.0, 4.091882], [2.923, 2.923, 4.091882], [2.923, 0.0, 2.045941], [0.0, 2.923, 2.045941], [2.923, 0.0, 6.137823], [0.0, 2.923, 6.137823]]}, "structure_after_relaxing_A": {"symbols": ["O", "O", "O", "O", "O", "O", "O", "O", "O", "O", "O", "O", "Zr", "Zr", "Zr", "Zr", "Ba", "Ca", "Ba", "Ca"], "cell": [[5.846, 0.0, 0.0], [0.0, 5.846, 0.0], [0.0, 0.0, 8.244307]], "positions": [[1.213172, 1.709853, 7.829532], [4.182131, 1.25909, 0.003773], [1.663869, 4.58691, 8.240534], [4.632828, 4.136147, 0.414775], [0.205491, 0.404919, 2.061077], [2.514383, 2.722609, 2.061077], [1.213172, 1.709853, 4.536929], [4.182131, 1.25909, 4.118381], [1.663869, 4.58691, 4.125926], [4.632828, 4.136147, 3.707378], [5.640509, -0.404919, 6.18323], [3.331617, 3.123391, 6.18323], [-0.0, 0.0, 0.0], [2.923, 2.923, 0.0], [-0.0, 0.0, 4.122154], [2.923, 2.923, 4.122154], [2.981546, -0.060329, 2.061077], [0.088983, 2.830873, 2.061077], [2.864454, 0.060329, 6.18323], [-0.088983, 3.015127, 6.18323]]}}, {"material": "PbZrO₃", "is_an_ordered_model_of_an_alloy": false, "strains_along_the_cell_vectors_in_the_plane_percent": [0.0, 0.0], "principal_strains_in_the_plane_percent": [0.0, 0.0], "strain_along_the_growth_percent": -0.1, "mean_bonds_A": {"Zr–O": 2.107}, "mean_B_O_B_angles_degrees": {"in the plane": 157.4, "across the plane": 157.4}, "electronic_permittivity_r2scan": 5.93, "share_of_exact_exchange": 0.169, "orbitals_of_the_edges_r2scan": {"valence": {"O 2p": 0.764, "Pb 6s": 0.226, "Pb 6p": 0.005}, "conduction": {"O 2s": 0.13, "O 2p": 0.056, "Zr 4s": 0.01, "Zr 5s": 0.012, "Zr 4d": 0.181, "Pb 6p": 0.611}}, "gap_eV": {"r²SCAN": 3.12, "HSE06": 3.706, "dielectric-dependent hybrid": 3.826, "that hybrid with spin–orbit coupling": 3.495}, "structure_before_relaxing_A": {"symbols": ["O", "O", "O", "O", "O", "O", "O", "O", "O", "O", "O", "O", "Zr", "Zr", "Zr", "Zr", "Pb", "Pb", "Pb", "Pb"], "cell": [[5.846, 0.0, 0.0], [0.0, 5.846, 0.0], [0.0, 0.0, 8.267]], "positions": [[1.31535, 1.60765, -0.206687], [4.23835, 1.31535, 0.206687], [1.60765, 4.53065, -0.206687], [4.53065, 4.23835, 0.206687], [0.292283, 0.0, 2.06675], [2.630717, 2.923, 2.06675], [1.31535, 1.60765, 4.340187], [4.23835, 1.31535, 3.926813], [1.60765, 4.53065, 4.340187], [4.53065, 4.23835, 3.926813], [-0.292283, 0.0, 6.20025], [3.215283, 2.923, 6.20025], [0.0, 0.0, 0.0], [2.923, 2.923, 0.0], [0.0, 0.0, 4.1335], [2.923, 2.923, 4.1335], [2.923, 0.0, 2.06675], [0.0, 2.923, 2.06675], [2.923, 0.0, 6.20025], [0.0, 2.923, 6.20025]]}, "structure_after_relaxing_A": {"symbols": ["O", "O", "O", "O", "O", "O", "O", "O", "O", "O", "O", "O", "Zr", "Zr", "Zr", "Zr", "Pb", "Pb", "Pb", "Pb"], "cell": [[5.846, 0.0, 0.0], [0.0, 5.846, 0.0], [0.0, 0.0, 8.258414]], "positions": [[1.268742, 1.652184, 7.945999], [4.191742, 1.270816, 0.312415], [1.654258, 4.575184, 7.945999], [4.577258, 4.193816, 0.312415], [0.409885, 0.046191, 2.064603], [2.513115, 2.969191, 2.064603], [1.268742, 1.652184, 4.441622], [4.191742, 1.270816, 3.816792], [1.654258, 4.575184, 4.441622], [4.577258, 4.193816, 3.816792], [5.436115, -0.046191, 6.19381], [3.332885, 2.876809, 6.19381], [0.0, -0.0, 0.0], [2.923, 2.923, 0.0], [0.0, -0.0, 4.129207], [2.923, 2.923, 4.129207], [2.966443, -0.073087, 2.064603], [-0.043443, 2.849913, 2.064603], [2.879557, 0.073087, 6.19381], [0.043443, 2.996087, 6.19381]]}}], "superlattice": {"thicknesses_A": {"Ba₀.₅Ca₀.₅ZrO₃": 22.7, "PbZrO₃": 26.8}, "atoms_held": [1, 3, 6, 8, 11, 14, 17, 20, 23, 26, 29, 31, 34, 36, 39, 42, 45, 48, 51, 53, 56, 59, 63, 66, 70, 73, 76, 79, 82, 85, 89, 92, 95, 98, 102, 105, 108, 111, 115, 118], "structure_before_relaxing_A": {"symbols": ["O", "O", "O", "O", "O", "O", "O", "O", "O", "O", "O", "O", "O", "O", "O", "O", "O", "O", "O", "O", "O", "O", "O", "O", "O", "O", "O", "O", "O", "O", "O", "O", "O", "Zr", "Zr", "Zr", "Zr", "Zr", "Zr", "Zr", "Zr", "Zr", "Zr", "Zr", "Ba", "Ba", "Ba", "Ca", "Ca", "Ca", "Ba", "Ba", "Ca", "Ca", "Ca", "O", "O", "O", "O", "O", "O", "O", "O", "O", "O", "O", "O", "O", "O", "O", "O", "O", "O", "O", "O", "O", "O", "O", "O", "O", "O", "O", "O", "O", "O", "O", "O", "O", "O", "O", "O", "O", "O", "O", "Zr", "Zr", "Zr", "Zr", "Zr", "Zr", "Zr", "Zr", "Zr", "Zr", "Zr", "Zr", "Zr", "Pb", "Pb", "Pb", "Pb", "Pb", "Pb", "Pb", "Pb", "Pb", "Pb", "Pb", "Pb", "Pb"], "cell": [[5.846, 0.0, 0.0], [0.0, 5.846, 0.0], [0.0, 0.0, 49.51169]], "positions": [[1.213172, 1.709853, 49.096915], [1.213172, 1.709853, 7.829532], [1.213172, 1.709853, 16.073839], [4.182131, 1.25909, 8.24808], [4.182131, 1.25909, 16.492387], [1.663869, 4.58691, 49.507917], [1.663869, 4.58691, 8.240534], [1.663869, 4.58691, 16.484841], [4.632828, 4.136147, 8.659082], [4.632828, 4.136147, 16.903389], [0.205491, 0.404919, 2.061077], [0.205491, 0.404919, 10.305384], [0.205491, 0.404919, 18.549691], [2.514383, 2.722609, 2.061077], [2.514383, 2.722609, 10.305384], [2.514383, 2.722609, 18.549691], [1.213172, 1.709853, 4.536929], [1.213172, 1.709853, 12.781236], [1.213172, 1.709853, 21.025543], [4.182131, 1.25909, 4.118381], [4.182131, 1.25909, 12.362688], [4.182131, 1.25909, 20.606995], [1.663869, 4.58691, 4.125926], [1.663869, 4.58691, 12.370233], [1.663869, 4.58691, 20.61454], [4.632828, 4.136147, 3.707378], [4.632828, 4.136147, 11.951685], [4.632828, 4.136147, 20.195992], [5.640509, 5.441081, 6.18323], [5.640509, 5.441081, 14.427537], [3.331617, 3.123391, 6.18323], [3.331617, 3.123391, 14.427537], [3.331617, 3.123391, 22.671844], [-0.0, -0.0, -0.0], [-0.0, -0.0, 8.244307], [-0.0, -0.0, 16.488614], [2.923, 2.923, 8.244307], [2.923, 2.923, 16.488614], [-0.0, -0.0, 4.122154], [-0.0, -0.0, 12.366461], [-0.0, -0.0, 20.610768], [2.923, 2.923, 4.122154], [2.923, 2.923, 12.366461], [2.923, 2.923, 20.610768], [2.981546, 5.785671, 2.061077], [2.981546, 5.785671, 10.305384], [2.981546, 5.785671, 18.549691], [0.088983, 2.830873, 2.061077], [0.088983, 2.830873, 10.305384], [0.088983, 2.830873, 18.549691], [2.864454, 0.060329, 6.18323], [2.864454, 0.060329, 14.427537], [5.757017, 3.015127, 6.18323], [5.757017, 3.015127, 14.427537], [5.757017, 3.015127, 22.671844], [1.268742, 1.652184, 24.424033], [1.268742, 1.652184, 32.682447], [1.268742, 1.652184, 40.940861], [4.191742, 1.270816, 25.048863], [4.191742, 1.270816, 33.307277], [4.191742, 1.270816, 41.565691], [4.191742, 1.270816, 0.312415], [1.654258, 4.575184, 24.424033], [1.654258, 4.575184, 32.682447], [1.654258, 4.575184, 40.940861], [4.577258, 4.193816, 25.048863], [4.577258, 4.193816, 33.307277], [4.577258, 4.193816, 41.565691], [4.577258, 4.193816, 0.312415], [0.409885, 0.046191, 26.801051], [0.409885, 0.046191, 35.059465], [0.409885, 0.046191, 43.317879], [2.513115, 2.969191, 26.801051], [2.513115, 2.969191, 35.059465], [2.513115, 2.969191, 43.317879], [1.268742, 1.652184, 29.17807], [1.268742, 1.652184, 37.436484], [1.268742, 1.652184, 45.694898], [4.191742, 1.270816, 28.55324], [4.191742, 1.270816, 36.811654], [4.191742, 1.270816, 45.070068], [1.654258, 4.575184, 29.17807], [1.654258, 4.575184, 37.436484], [1.654258, 4.575184, 45.694898], [4.577258, 4.193816, 28.55324], [4.577258, 4.193816, 36.811654], [4.577258, 4.193816, 45.070068], [5.436115, 5.799809, 22.671844], [5.436115, 5.799809, 30.930258], [5.436115, 5.799809, 39.188672], [5.436115, 5.799809, 47.447086], [3.332885, 2.876809, 30.930258], [3.332885, 2.876809, 39.188672], [3.332885, 2.876809, 47.447086], [-0.0, -0.0, 24.736448], [-0.0, -0.0, 32.994862], [-0.0, -0.0, 41.253276], [2.923, 2.923, 24.736448], [2.923, 2.923, 32.994862], [2.923, 2.923, 41.253276], [2.923, 2.923, 0.0], [-0.0, -0.0, 28.865655], [-0.0, -0.0, 37.124069], [-0.0, -0.0, 45.382483], [2.923, 2.923, 28.865655], [2.923, 2.923, 37.124069], [2.923, 2.923, 45.382483], [2.966443, 5.772913, 26.801051], [2.966443, 5.772913, 35.059465], [2.966443, 5.772913, 43.317879], [5.802557, 2.849913, 26.801051], [5.802557, 2.849913, 35.059465], [5.802557, 2.849913, 43.317879], [2.879557, 0.073087, 22.671844], [2.879557, 0.073087, 30.930258], [2.879557, 0.073087, 39.188672], [2.879557, 0.073087, 47.447086], [0.043443, 2.996087, 30.930258], [0.043443, 2.996087, 39.188672], [0.043443, 2.996087, 47.447086]]}, "structure_after_relaxing_A": {"symbols": ["O", "O", "O", "O", "O", "O", "O", "O", "O", "O", "O", "O", "O", "O", "O", "O", "O", "O", "O", "O", "O", "O", "O", "O", "O", "O", "O", "O", "O", "O", "O", "O", "O", "Zr", "Zr", "Zr", "Zr", "Zr", "Zr", "Zr", "Zr", "Zr", "Zr", "Zr", "Ba", "Ba", "Ba", "Ca", "Ca", "Ca", "Ba", "Ba", "Ca", "Ca", "Ca", "O", "O", "O", "O", "O", "O", "O", "O", "O", "O", "O", "O", "O", "O", "O", "O", "O", "O", "O", "O", "O", "O", "O", "O", "O", "O", "O", "O", "O", "O", "O", "O", "O", "O", "O", "O", "O", "O", "O", "Zr", "Zr", "Zr", "Zr", "Zr", "Zr", "Zr", "Zr", "Zr", "Zr", "Zr", "Zr", "Zr", "Pb", "Pb", "Pb", "Pb", "Pb", "Pb", "Pb", "Pb", "Pb", "Pb", "Pb", "Pb", "Pb"], "cell": [[5.846, 0.0, 0.0], [0.0, 5.846, 0.0], [0.0, 0.0, 49.51169]], "positions": [[1.406311, 1.561515, 49.198042], [1.213172, 1.709853, 7.829532], [1.207751, 1.711173, 16.089775], [4.182131, 1.25909, 8.24808], [4.18026, 1.25571, 16.544606], [1.703235, 4.588137, 49.297115], [1.663869, 4.58691, 8.240534], [1.671709, 4.592198, 16.45673], [4.632828, 4.136147, 8.659082], [4.634406, 4.128554, 16.899855], [0.302346, 0.284257, 2.075606], [0.205491, 0.404919, 10.305384], [0.248899, 0.352258, 18.562844], [2.421395, 2.83144, 2.060158], [2.514383, 2.722609, 10.305384], [2.486698, 2.807826, 18.572728], [1.200976, 1.706097, 4.525707], [1.213172, 1.709853, 12.781236], [1.191188, 1.757528, 20.988815], [4.204526, 1.281293, 4.011858], [4.182131, 1.25909, 12.362688], [4.170752, 1.24724, 20.527447], [1.680268, 4.602652, 4.212394], [1.663869, 4.58691, 12.370233], [1.690943, 4.612597, 20.835706], [4.622022, 4.126433, 3.721321], [4.632828, 4.136147, 11.951685], [4.674791, 4.121901, 20.199866], [5.612476, 5.450478, 6.188261], [5.640509, 5.441081, 14.427537], [3.338334, 3.087696, 6.179737], [3.331617, 3.123391, 14.427537], [3.445005, 3.13595, 22.669069], [-0.000949, -0.067479, 0.021107], [0.0, 0.0, 8.244307], [-2e-06, -0.017749, 16.496854], [2.923, 2.923, 8.244307], [2.91288, 2.918235, 16.496997], [-0.00983, -0.046347, 4.120899], [0.0, 0.0, 12.366461], [0.014117, 0.03538, 20.637358], [2.884421, 2.919828, 4.117029], [2.923, 2.923, 12.366461], [2.956585, 2.894618, 20.639236], [2.946712, 5.774604, 2.047321], [2.981546, 5.785671, 10.305384], [2.978891, 5.745054, 18.573962], [-0.029204, 2.680294, 2.109219], [0.088983, 2.830873, 10.305384], [0.064612, 2.79155, 18.552604], [2.871245, 0.071866, 6.182414], [2.864454, 0.060329, 14.427537], [5.751024, 3.010285, 6.185216], [5.757017, 3.015127, 14.427537], [5.8724, 3.159978, 22.616874], [1.176439, 1.723055, 24.282184], [1.268742, 1.652184, 32.682447], [1.273649, 1.645255, 40.92747], [4.14236, 1.246415, 24.916441], [4.191742, 1.270816, 33.307277], [4.200865, 1.273399, 41.547999], [4.375042, 1.413417, 0.286412], [1.589785, 4.537703, 24.388136], [1.654258, 4.575184, 32.682447], [1.652294, 4.570037, 40.966055], [4.517097, 4.229242, 25.055781], [4.577258, 4.193816, 33.307277], [4.588306, 4.182083, 41.549648], [4.618305, 4.19583, 0.455159], [0.394836, -0.116431, 26.760328], [0.409885, 0.046191, 35.059465], [0.386952, 0.148332, 43.321678], [2.549469, 3.050656, 26.763788], [2.513115, 2.969191, 35.059465], [2.52083, 2.7739, 43.319884], [1.293217, 1.629469, 29.153433], [1.268742, 1.652184, 37.436484], [1.331587, 1.596167, 45.728636], [4.21441, 1.288888, 28.581728], [4.191742, 1.270816, 36.811654], [4.248519, 1.314031, 45.08153], [1.632921, 4.551008, 29.147754], [1.654258, 4.575184, 37.436484], [1.649932, 4.565494, 45.652539], [4.539134, 4.23206, 28.505872], [4.577258, 4.193816, 36.811654], [4.559183, 4.214911, 45.079086], [5.457087, 5.534989, 22.663172], [5.468014, 5.706669, 30.91411], [5.436115, 5.799809, 39.188672], [5.492777, 5.974664, 47.4631], [3.329079, 3.03536, 30.916672], [3.332885, 2.876809, 39.188672], [3.302891, 2.887279, 47.453323], [0.00714, 0.060424, 24.696026], [0.0, 0.0, 32.994862], [-0.003498, -0.012036, 41.248449], [2.889043, 2.879509, 24.683194], [2.923, 2.923, 32.994862], [2.928545, 2.949971, 41.25333], [2.970006, 2.913108, 0.01397], [0.003549, 0.042847, 28.843696], [0.0, 0.0, 37.124069], [-0.013586, -0.059524, 45.380313], [2.918839, 2.876841, 28.84619], [2.923, 2.923, 37.124069], [2.932885, 2.952054, 45.398035], [2.985384, 5.621289, 26.773199], [2.966443, 5.772913, 35.059465], [2.951975, 5.979807, 43.333266], [5.777081, 3.092494, 26.747865], [5.802557, 2.849913, 35.059465], [5.817363, 2.760086, 43.312599], [2.946573, -0.111361, 22.685091], [2.87676, -0.088956, 30.895624], [2.879557, 0.073087, 39.188672], [2.797821, 0.075497, 47.4355], [0.033496, 3.057594, 30.920984], [0.043443, 2.996087, 39.188672], [0.048495, 2.674072, 47.49737]]}}, "run_times": ["r²SCAN relaxation of a strained layer in the DFT code, 4 runs (20 atoms): 27 to 86 s each on 16 vCPUs (AMD EPYC, Intel Xeon).", "r²SCAN bands and permittivity of a strained layer in the DFT code, 2 runs (20 atoms): 106 to 117 s each on 16 vCPUs (Intel Xeon).", "r²SCAN, HSE06, dielectric-dependent hybrid and spin–orbit levels of a strained layer in the DFT code, 2 runs (20 atoms): 105 to 283 s each on 16 vCPUs (AMD EPYC, Intel Xeon).", "r²SCAN relaxation of the superlattice (120 atoms): 370 s on 16 vCPUs (Intel Xeon)."]}